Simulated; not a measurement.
{"formula": "LaCoRhAs2", "space_group": "P4/nmm", "property": "orbital make-up of the electronic states", "method": {"name": "r²SCAN, with Löwdin's projections of the states", "program": "our DFT code", "known_error": "In our tests on 61 crystals, our DFT code and VASP agreed within 0.05 eV on a centre and 1 point on a share nine times in ten, but another choice of orbitals often changes a share by 10 to 60% of itself, and typically moves a centre by 0.1 eV, or by 0.3 for an early metal's d and 0.7 for a metal's p."}, "notes": ["Our DFT code projects the states on free atoms' orbitals, made orthogonal by Löwdin's method, and our own script averages over energy, so counts and shares are approximate.", "A shell's centre is the mean energy of the middle 80% of its filled states, over all its element's atoms, and its marks are the means around their 10% and 90% points. Its count includes its share of the bonds, so a formally empty shell has one too.", "Energies are from the Fermi level, and states are counted down to −12 eV, or −17 for La 5d, As 4s and As 4p. A shell may have gaps between its marks, so its centre is a mean and needn't be a level. Weight in a distant band can pull a mark far out, and the centre too.", "Densities of states are of both spins, and are converged to about 5%, except beside narrow peaks and in dips. Those at the Fermi level are averaged over about 0.1 eV, so beside a steep edge they take in its tail.", "The rest of the states lies in shells that aren't named, such as most elements' outer s, or in no orbital, as between the atoms. Most metals' empty p shells aren't projected on, so their neighbours' counts and shares take in part of that weight.", "The d shell of La is wide enough to take in part of the neighbours' states, so its weight in the filled states and at the Fermi level can be too high.", "The f shell of La is empty in the free atom, so its count is mixed in from other states, and its weight in the filled states and at the Fermi level depends much on the projection.", "The remaining notes are on the crystal's structure and ground state.", "r²SCAN puts the magnetic metals Cr, Fe and Co too low in energy beside many of their compounds, so one that has been made can seem unstable, most of all where that element is among its competing phases."], "structure": {"origin_choice": 2, "cell": {"a": 4.241, "c": 9.635}, "sites": [["La", "2c", 0.25, 0.25, 0.2592], ["Co", "2c", 0.25, 0.25, 0.6071], ["Rh", "2a", 0.75, 0.25, 0], ["As", "2b", 0.75, 0.25, 0.5], ["As", "2c", 0.25, 0.25, 0.8521]], "relaxed_in": "r²SCAN", "starting_structure": "a guess, made by putting other elements into another crystal's structure, and relaxing or resizing it with learned potentials"}, "values": {"filled_shells": {"La 5d": {"electrons_per_atom": 2.3, "centre_eV": null, "lower_mark_eV": null, "upper_mark_eV": -0.5}, "La 4f": {"electrons_per_atom": 0.2, "centre_eV": -2.02, "lower_mark_eV": -5.5, "upper_mark_eV": -0.3}, "Co 3d": {"electrons_per_atom": 8.0, "centre_eV": -1.72, "lower_mark_eV": -3.9, "upper_mark_eV": -0.8}, "Rh 4d": {"electrons_per_atom": 8.3, "centre_eV": -2.77, "lower_mark_eV": -4.9, "upper_mark_eV": -1.1}, "As 4s": {"electrons_per_atom": 1.5, "centre_eV": -11.73, "lower_mark_eV": -12.7, "upper_mark_eV": -7.6}, "As 4p": {"electrons_per_atom": 3.5, "centre_eV": -4.14, "lower_mark_eV": -6.4, "upper_mark_eV": -1.3}}, "states_at_the_fermi_level_per_eV_per_atom": 0.47, "mean_states_per_eV_per_atom_in_ranges_from_the_fermi_level": {"−1.5 to 0 eV": 0.95, "−0.3 to 0 eV": 0.52, "0 to 0.3 eV": 0.41, "0 to 1.5 eV": 0.48}, "shares_at_the_fermi_level_percent": {"Rh 4d": 33, "Co 3d": 21, "As 4p": 19, "La 5d": 17, "La 4f": 4, "As 4s": 2, "the rest": 5}, "states_at_the_fermi_level_per_eV_per_atom_of_its_element": {"La 5d": 0.39, "La 4f": 0.084, "Co 3d": 0.5, "Rh 4d": 0.77, "As 4s": 0.02, "As 4p": 0.23}}, "ground_state": {"method": "r²SCAN", "program": "our DFT code", "energy_above_hull_meV_per_atom": 30, "magnetic_order": "none"}, "notes_on_the_results": {"notes": ["Part of La 5d lies far down, among the s bands, which pull its lower mark down to −9.7 eV, and can pull its centre too, which comes out at −3.14 eV, so neither is given as a value.", "Within 1.5 eV of the Fermi level the density of states, per eV and atom and averaged over about 0.1 eV, is highest (2.36) at the lower end of that range. Within 1.5 eV of the Fermi level it is lowest (0.39) at the upper end of that range."]}, "run_times": {"this_property": ["Our DFT code, r²SCAN single point with density of states (10 atoms, 324 k-points, 1,792-point k-mesh for the density of states): 20 s on 16 vCPUs (AMD EPYC)."]}}